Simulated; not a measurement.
{"formula": "CaPdSb", "space_group": "P-6m2", "property": "optical response and colour of a metal", "method": {"name": "r²SCAN", "program": "dft", "known_error": "In our tests on 21 metals, its reflectance near 633 nm missed the measured one by 4 percentage points in the median, but by 19 to 28 in copper, TiN and AuAl₂, and in an earlier test by 38 in VN."}, "notes": ["The spectrum is that of independent particles, without local fields or spin–orbit coupling. The free electrons' damping isn't calculated, but taken as 0.1 eV. The transitions between bands are smeared by 0.1 eV, and their lifetimes, which would smooth peaks and dips, are left out.", "A reflectance is a flat surface's at normal incidence, and the colour is that of its mirror reflection in daylight. They and ε are means over polarisations. The film is free-standing and has that mean ε, and the sunlight is AM1.5G. The sphere is far smaller than the wavelength, and a value for a range is a mean over photon energy. The dip is the lowest clear local minimum from 390 to 750 nm, and its place is only rough.", "The lowest plasmon is taken as the first energy at which ε₁ rises through zero with an ε₂ under 2, or under 5 if that zero is sharp. The strongest peak of energy loss can lie far higher."], "caution": "The crystal's structure or ground state is in some doubt; see the notes after the results.", "structure": {"cell": {"a": 4.6, "c": 3.827}, "sites": [["Ca", "1a", 0, 0, 0], ["Pd", "1d", "1/3", "2/3", 0.5], ["Sb", "1f", "2/3", "1/3", 0.5]], "relaxed_in": "r²SCAN", "starting_structure": "a calculated one from the Alexandria database"}, "values": {"unscreened_plasma_energy_of_free_electrons_eV": 5.06, "least_unscreened_plasma_energy_over_polarisations_eV": 4.53, "polarisation_of_plasmon_and_onset": "along c", "lowest_plasmon_eV": 1.67, "interband_onset_eV": null, "width_of_clear_window_above_plasmon_eV": 0.22, "reflectance_percent": {"450 nm": 52, "550 nm": 46, "633 nm": 31, "650 nm": 28}, "permittivity_at_633_nm": {"ε1": 12, "ε2": 3.4}, "dip_in_reflectance": {"wavelength_nm": 730, "reflectance_percent": 14}, "interband_ε2": {"0.5 eV": 19, "0.75 eV": 15, "1 eV": 0.57, "1.25 eV": 0.19, "1.5 eV": 0.29, "2 eV": 4.3, "3 eV": 10, "5 eV": 5.9}, "colour_CIELAB": {"L*": 72, "a*": -10, "b*": -8, "C*": 12}, "sunlight_absorbed_by_an_opaque_piece_percent": 45, "daylight_through_a_10_nm_film_percent": 31, "width_of_hyperbolic_range_eV": 0.14, "absorption_of_a_small_sphere_in_water_um2_per_um3": {"400 to 700 nm": 15, "700 to 1350 nm": 17}, "mean_interband_ε2_from_800_to_2500_nm": 6.5}, "ground_state": {"method": "r²SCAN", "program": "dft", "energy_above_hull_meV_per_atom": 43, "magnetic_order": "none"}, "notes_on_the_results": {"notes": ["The free electrons' plasma energy is 5.06 eV (4.5 across c and 6.0 along c). The plasmon is given for light polarised along c, where the crystal conducts best. With the transitions between bands, the lowest plasmon lies at 1.67 eV, where that polarisation's ε₁ rises through zero and ε₂, with the free electrons' part, is 0.94. By axis, the lowest plasmons are: 1.44 eV across c and 1.67 eV along c.", "Up to 8 eV, the mean ε₂ of the transitions between bands has local peaks of 23 at 0.6 eV, 17 at 2.4 eV and 6.0 at 7.3 eV. For light polarised along c, the ε₂ of the transitions between bands is already over 1 at 0.3 eV, the lowest energy that is looked at, so no onset is given. But it falls under 1 higher up. Counting only energies below 5 eV, it stays there longest from 0.46 eV, and that stretch ends at 1.89 eV. It stays under 1 from the plasmon up to 1.89 eV, which is a clear window of 0.22 eV.", "Between 0.5 and 5 eV, a small sphere of it in water absorbs with its most prominent peak at 1.31 eV, where its cross-section for each volume is 83 μm² per μm³ and ε is −3.6 + 1.1i for the polarisation that absorbs most. The sphere's plasmon needs ε₁ near −3.5 and a small ε₂.", "From 1.49 eV to 1.63 eV the crystal is hyperbolic: ε₁ is negative for one polarisation and positive for another, and in both larger in size than ε₂. The loss matters least at 1.56 eV, where ε is 2.8 + 0.95i across c and −3.1 + 1.1i along c. Its lower end is set by the positive ε₁, and just beyond it ε is 0.93 + 0.96i across c. Its upper end is set by the negative ε₁, and just beyond it ε is −0.90 + 0.97i along c.", "The remaining notes are on the crystal's structure and ground state.", "The crystal lies 43 meV per atom above another structure of this formula, one from the Materials Project in space group Pnma."]}, "run_times": {"this_property": ["r²SCAN single point with independent-particle optics (3 atoms, 1,100 k-points, 53 bands, k·p interpolation between the k-points): 37 s on 4 vCPUs (Intel Xeon)."]}}